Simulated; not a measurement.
{"conductor": "Al (fcc)", "boundary": "Σ25 (710)[001] symmetric tilt boundary", "disorientation_deg": 16.3, "series": ["The resistance of grain boundaries in Al (fcc): symmetric tilt about [001]", "The resistance of the Σ25 (710)[001] symmetric tilt boundary in cubic conductors"], "method": "Landauer transmission at zero bias between two semi-infinite perfect crystals, from plane-wave PAW DFT in our DFT code, in r²SCAN, PBEsol and LAK (the meta-GGA of Lebeda, Aschebrock and Kümmel), all on one structure. The junction's potential comes from a slab of 179 atoms, with about 15 Å or more of each crystal, k-points that span 38 Å or more, a Gaussian smearing of 0.1 eV and no search for lower electronic states. Each crystal's potential comes from a bulk run of its own. The plane waves fade out smoothly around 300 eV in r²SCAN, 300 eV in PBEsol and 570 eV in LAK. The conductance per area, G, is averaged over the electrons' energies at 300 K, with the atoms at rest, and is summed over 351 inequivalent k-points in r²SCAN, which the program refined. With G₁ and G₂ the perfect crystals' ballistic conductances, the specific resistance is 1/G − (1/G₁ + 1/G₂)/2, a formula that takes the arriving electrons' directions to be randomised. 1 fΩ m² is 10⁻¹⁵ Ω m². In r²SCAN, PBEsol and LAK we left out the program's second self-consistent run, at 300 K and on refined k-points.", "structure_found_by": "The clean boundary is flat, ordered and at 0 K. 2,779 trials on interatomic potentials, ranked by the learned potential PET-MAD, proposed its forms. r²SCAN relaxed the best in a periodic bicrystal, whose boundaries are about 15 Å apart, and this is the lowest that ended soundly, or the simplest that ties with it. It was then set between two perfect crystals at r²SCAN's lattice, which were held at the offset of that bicrystal's grains, and r²SCAN relaxed the 21 Å between them again, in a slab with about 7 Å or more of each.", "tests": "On 15 ordered grain boundaries in 11 conductors, 25 Å of each crystal in the slab changed the resistance by at most 0.5%. Relaxing a region about 10 Å thicker around each of those boundaries changed its resistance by at most 2%. As a second code, SIESTA with TBtrans repeated 200 of our smaller ordered boundaries in PBEsol, on the same structures and by the same formula. Of those, 95 had a guest, and 183 were drawn at random. It gave no result on 2 more. Our DFT code's whole resistance differed from SIESTA's by a median 1.3%, and by at most 20%.", "lab_check": "This method missed its lab check. As a share of what measured polycrystals show for each boundary crossed, which is itself uncertain by up to twofold, the median resistance of clean coincidence boundaries was about 90% in Al, 20% in Cu and 20% in Ni. Against less certain measurements it was about 50% in Au and 80% in Mo. Aluminium's coherent twin resisted 9 times as much as in its one measurement, in each of two programs. Earlier studies by this method missed too, as real boundaries in bulk metals resisted more than the calculated ones.", "results": {"r²SCAN": {"specific_resistance_fOhm_m2": 0.279, "conductance_per_fOhm_m2": 1.038, "perfect_crystal's_ballistic_conductance_per_fOhm_m2": 1.46, "percent_of_channels_reflected": 29.0, "program's_estimate_of_the_k_sum's_error_in_the_conductance_percent": 0.6}, "PBEsol": {"specific_resistance_fOhm_m2": 0.255, "conductance_per_fOhm_m2": 1.104, "perfect_crystal's_ballistic_conductance_per_fOhm_m2": 1.54, "percent_of_channels_reflected": 28.2, "program's_estimate_of_the_k_sum's_error_in_the_conductance_percent": 0.9}, "LAK": {"specific_resistance_fOhm_m2": 0.285, "conductance_per_fOhm_m2": 1.018, "perfect_crystal's_ballistic_conductance_per_fOhm_m2": 1.43, "percent_of_channels_reflected": 29.0, "program's_estimate_of_the_k_sum's_error_in_the_conductance_percent": 0.7}}, "range_across_methods_as_percent_of_their_mean": 10.8, "resistivity_that_one_such_boundary_across_a_line_every_10_nm_would_add_uOhm_cm": {"r²SCAN": 2.79, "PBEsol": 2.55, "LAK": 2.85}, "copper_calculated_likewise": {"boundary": "Σ25 (710)[001] symmetric tilt boundary", "specific_resistance_fOhm_m2": {"r²SCAN": 0.0834, "PBEsol": 0.0826, "LAK": 0.0864}, "this_boundary's_over_that": {"r²SCAN": 3.3, "PBEsol": 3.1, "LAK": 3.3}}, "the_boundary": {"about": "In r²SCAN, for the clean boundary in the periodic bicrystal. A bond joins atoms within 3.41 Å. An atom is disturbed if its neighbours lie, as a root mean square, over a tenth of the shortest bond from their places in either grain.", "lattice_constants_A": [3.995, 3.995, 3.995], "energy_J_m2": 0.623, "excess_volume_A3_per_A2": 0.34, "repeat's_area_A2": 56.4, "the_boundary's_plane_is": "a mirror", "disturbed_atoms_per_nm2": 23.0, "net_bonds_missing_per_nm2": 10.6, "shortest_distances_A": {"bicrystal": {"Al–Al": 2.49}, "bulk": {"Al–Al": 2.82}}}, "its_electrons": {"method": "r²SCAN", "percent_reflected_at_0.15_eV_below_the_Fermi_level_at_it_and_0.15_eV_above": [27, 29, 30]}, "structure": {"repeat_in_the_plane_A": [[3.9947, 0.0, 0.0], [0.0, 14.1232, 0.0]], "lower_crystal": {"fills_the_heights_below_A": 4.268, "vectors_A": [[-3.9947, 0.0, 0.0], [0.0, -14.1232, 0.0], [1.9973, -1.9773, 0.2825]], "atoms_A": [["Al", 2.996, 8.05, 7.234]]}, "atoms_between_A": [["Al", 2.996, 13.699, 4.415], ["Al", 0.999, 11.725, 4.693], ["Al", 2.996, 9.744, 4.967], ["Al", 0.999, 7.76, 5.244], ["Al", 2.996, 5.775, 5.533], ["Al", 0.999, 3.792, 5.816], ["Al", 2.996, 1.83, 6.111], ["Al", 0.999, 13.988, 6.391], ["Al", 2.996, 12.02, 6.666], ["Al", 0.999, 10.04, 6.926], ["Al", 2.996, 8.048, 7.192], ["Al", 0.999, 6.052, 7.491], ["Al", 2.996, 4.059, 7.801], ["Al", 0.999, 2.1, 8.113], ["Al", 2.996, 0.155, 8.4], ["Al", 0.999, 12.321, 8.653], ["Al", 2.996, 10.338, 8.891], ["Al", 0.999, 8.337, 9.137], ["Al", 2.996, 6.327, 9.438], ["Al", 0.999, 4.321, 9.768], ["Al", 2.996, 2.354, 10.158], ["Al", 0.999, 0.437, 10.447], ["Al", 2.996, 12.63, 10.654], ["Al", 0.999, 10.628, 10.838], ["Al", 2.996, 8.602, 11.068], ["Al", 0.999, 6.617, 11.358], ["Al", 2.996, 4.575, 11.718], ["Al", 0.999, 2.595, 12.259], ["Al", 2.996, 0.751, 12.611], ["Al", 0.999, 12.913, 12.7], ["Al", 2.996, 10.925, 12.77], ["Al", 0.999, 8.854, 12.961], ["Al", 2.996, 6.84, 13.346], ["Al", 0.999, 4.919, 13.501], ["Al", 2.996, 13.04, 14.75], ["Al", 0.999, 0.975, 14.75], ["Al", 2.996, 3.042, 14.75], ["Al", 0.999, 11.041, 14.75], ["Al", 2.996, 9.101, 14.75], ["Al", 0.999, 4.919, 16.0], ["Al", 2.996, 6.84, 16.155], ["Al", 0.999, 8.854, 16.539], ["Al", 2.996, 10.925, 16.731], ["Al", 0.999, 12.913, 16.8], ["Al", 2.996, 0.751, 16.889], ["Al", 0.999, 2.595, 17.241], ["Al", 2.996, 4.575, 17.782], ["Al", 0.999, 6.617, 18.142], ["Al", 2.996, 8.602, 18.432], ["Al", 0.999, 10.628, 18.662], ["Al", 2.996, 12.63, 18.846], ["Al", 0.999, 0.437, 19.053], ["Al", 2.996, 2.354, 19.342], ["Al", 0.999, 4.321, 19.732], ["Al", 2.996, 6.327, 20.063], ["Al", 0.999, 8.337, 20.363], ["Al", 2.996, 10.338, 20.609], ["Al", 0.999, 12.321, 20.848], ["Al", 2.996, 0.155, 21.1], ["Al", 0.999, 2.1, 21.387], ["Al", 2.996, 4.059, 21.699], ["Al", 0.999, 6.052, 22.009], ["Al", 2.996, 8.048, 22.308], ["Al", 0.999, 10.04, 22.574], ["Al", 2.996, 12.02, 22.834], ["Al", 0.999, 13.988, 23.109], ["Al", 2.996, 1.83, 23.389], ["Al", 0.999, 3.792, 23.684], ["Al", 2.996, 5.775, 23.967], ["Al", 0.999, 7.76, 24.256], ["Al", 2.996, 9.744, 24.533], ["Al", 0.999, 11.725, 24.808], ["Al", 2.996, 13.699, 25.085]], "upper_crystal": {"fills_the_heights_above_A": 25.232, "vectors_A": [[3.9947, 0.0, 0.0], [0.0, 14.1232, 0.0], [-1.9973, 1.9773, 0.2825]], "atoms_A": [["Al", 0.999, 6.073, 21.984]]}}, "run_times": ["r²SCAN relaxation between two leads, in our DFT code (123 atoms): 48 s on 32 vCPUs (Intel Xeon).", "r²SCAN transmission in our DFT code (179 atoms): 905 s on 32 vCPUs (AMD EPYC 9755).", "PBEsol transmission in our DFT code (179 atoms): 816 s on 32 vCPUs (AMD EPYC).", "LAK transmission in our DFT code (179 atoms): 77 s on one H100."]}